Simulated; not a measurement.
{"formula": "Rb2KWCl8", "space_group": "P-1", "property": "Bader charges", "method": {"name": "r²SCAN+U+rVV10 (U = 3 eV on W), with Bader's analysis of the density", "program": "our DFT code", "known_error": "In our tests on over 100 crystals, our DFT code's and VASP's mean charges of an element differed by 0.01 e in the median, and by about 0.3 e at most, in perchlorates, where our DFT code's match a calculation with all the electrons."}, "notes": ["Sites are numbered by element in the order of the structure's list, and are given only where an element's atoms differ by 0.05 e or more.", "A Bader charge is not an oxidation state: in a salt it's usually smaller, and in an alloy it also counts how the atoms share the space.", "Our own script averages the atoms' charges, and gives any maximum of the density on a bond between two like atoms of a non-metal or metalloid to those atoms.", "The values leave out spin–orbit coupling.", "The remaining notes are on the crystal's structure and ground state.", "The magnetic orders were compared without spin–orbit coupling, which is strong on W, and can change which is lowest.", "r²SCAN+U+rVV10 can choose the wrong magnetic order, or give one to a crystal that really has none.", "A U can give moments to a compound with one d electron that really has none, as it does the metal SrVO₃, and VO₂, whose ions really pair."], "caution": "The crystal's structure or ground state is in some doubt; see the notes after the results.", "values": {"mean_charges_e": {"Rb": 0.87, "K": 0.87, "W": 2.38, "Cl": -0.62}, "charges_of_unlike_sites_e": {"Cl1": -0.51, "Cl2": -0.58, "Cl3": -0.83, "Cl4": -0.58}, "mean_basin_volumes_Å3": {"Rb": 27.6, "K": 23.1, "W": 11.7, "Cl": 32.1}}, "structure": {"cell": {"a": 5.579, "b": 6.971, "c": 9.312, "alpha": 84.84, "beta": 86.82, "gamma": 83.7}, "sites": [["Rb", "2i", 0.2411, 0.4828, 0.2196], ["K", "1a", 0, 0, 0], ["W", "1b", 0, 0, 0.5], ["Cl", "2i", 0.1937, 0.2582, 0.5532], ["Cl", "2i", 0.2399, 0.7895, 0.6613], ["Cl", "2i", 0.2805, 0.3295, 0.9125], ["Cl", "2i", 0.278, 0.9454, 0.3032]], "relaxed_in": "r²SCAN+U+rVV10 (U = 3 eV on W)", "starting_structure": "a calculated one from the Alexandria database"}, "ground_state": {"method": "r²SCAN+U+rVV10", "program": "our DFT code", "energy_above_hull_meV_per_atom": 83, "magnetic_order": "ferromagnetic", "kind_of_order_is_decided_in_this_method": false}, "notes_on_the_results": {"notes": ["The basins leave out 3% of the cell, where the density is under 0.001 electrons per bohr³.", "The remaining notes are on the crystal's structure and ground state.", "The magnetic order is undecided, since the lowest states are too close to rank with confidence.", "The gap in r²SCAN+U+rVV10 may be too narrow, but a U on Mo or W can also open a gap in a crystal that is really a metal."]}, "run_times": {"this_property": ["Our DFT code, r²SCAN+U+rVV10 single point with Bader charges (12 atoms, 112 k-points, spin-polarised): 83 s on 16 vCPUs (Intel Xeon)."]}}